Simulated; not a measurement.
{"series": "Fe on In's site in In2O3, at each charge, as a scatterer of heat", "what_changes": "the charge", "about": "These values are gathered from the members' own records, and the series may have further members that aren't given here. A pair of members is compared in the methods that have both. The methods disagree on it if two put it in opposite orders, each by more than any stated margin, and it's otherwise too close to tell if one is within that margin. Signs are counted likewise. A percentage is null where the mean size is within the margin. Agreement between methods doesn't show that they're right.", "quantities": [{"quantity": "the thermal resistivity that 1e20 defects per cm³ add at 300 K, in m K/kW", "methods_and_checks": ["Each value is from VASP's force constants in that method, our T-matrix for one defect, and phono3py's Boltzmann equation, with our own sum over the three lowest branches. HSE06 and PBEsol take part of their force constants from r²SCAN, so the three aren't independent. Scattering by free carriers is left out, and for dopants that give them the measured added resistivity is typically four times r²SCAN's. For other impurities r²SCAN's is typically off by a factor of 1.6, either way. Both missed our pass mark of 1.5. Defects nearly always lower the conductivity, so the tally of signs says little here."], "members": [{"member": "a charge of +2", "note": "It's at 8a (0, 0, 0).", "r²SCAN": 9.27, "HSE06": 9.37, "PBEsol": 11.1}, {"member": "a charge of +1", "note": "It's at 8a (0, 0, 0).", "r²SCAN": 8.81, "HSE06": 7.59, "PBEsol": 12.3}, {"member": "a charge of 0", "note": "It's at 8a (0, 0, 0).", "r²SCAN": 2.42, "HSE06": 2.2, "PBEsol": 2.52}], "agreement": {"all methods": {"on_each_member's_sign": {"agree": 3, "disagree": 0}, "on_each_pair's_order": {"agree": 2, "disagree": 1}}, "HSE06 against r²SCAN": {"on_each_member's_sign": {"agree": 3, "disagree": 0}, "on_each_pair's_order": {"agree": 3, "disagree": 0}, "mean_difference": -0.447, "mean_absolute_difference_as_percent_of_the_mean_size": 7.5, "mean_absolute_difference_in_changes_between_members_as_percent_of_their_mean_size": 19.3}, "PBEsol against r²SCAN": {"on_each_member's_sign": {"agree": 3, "disagree": 0}, "on_each_pair's_order": {"agree": 2, "disagree": 1}, "mean_difference": 1.81, "mean_absolute_difference_as_percent_of_the_mean_size": 26.4, "mean_absolute_difference_in_changes_between_members_as_percent_of_their_mean_size": 49.5}}}, {"quantity": "the fall in the conductivity, as a mean over directions, at 300 K with 1e20 defects per cm³, in per cent", "methods_and_checks": ["Each value is from VASP's force constants in that method, our T-matrix for one defect, and phono3py's Boltzmann equation, with our own sum over the three lowest branches. HSE06 and PBEsol take part of their force constants from r²SCAN, so the three aren't independent. Scattering by free carriers is left out, and for dopants that give them the measured added resistivity is typically four times r²SCAN's. For other impurities r²SCAN's is typically off by a factor of 1.6, either way. Both missed our pass mark of 1.5. Defects nearly always lower the conductivity, so the tally of signs says little here."], "members": [{"member": "a charge of +2", "note": "It's at 8a (0, 0, 0).", "r²SCAN": 10.7, "HSE06": 10.3, "PBEsol": 12.0}, {"member": "a charge of +1", "note": "It's at 8a (0, 0, 0).", "r²SCAN": 10.2, "HSE06": 8.5, "PBEsol": 13.0}, {"member": "a charge of 0", "note": "It's at 8a (0, 0, 0).", "r²SCAN": 3.0, "HSE06": 2.6, "PBEsol": 3.0}], "agreement": {"margin": 1.0, "all methods": {"on_each_member's_sign": {"agree": 3, "disagree": 0}, "on_each_pair's_order": {"agree": 2, "disagree": 0, "too_close_to_tell": 1}}, "HSE06 against r²SCAN": {"on_each_member's_sign": {"agree": 3, "disagree": 0}, "on_each_pair's_order": {"agree": 2, "disagree": 0, "too_close_to_tell": 1}, "mean_difference": -0.833, "mean_absolute_difference_as_percent_of_the_mean_size": 10.5, "mean_absolute_difference_in_changes_between_members_as_percent_of_their_mean_size": 16.9}, "PBEsol against r²SCAN": {"on_each_member's_sign": {"agree": 3, "disagree": 0}, "on_each_pair's_order": {"agree": 2, "disagree": 0, "too_close_to_tell": 1}, "mean_difference": 1.37, "mean_absolute_difference_as_percent_of_the_mean_size": 17.2, "mean_absolute_difference_in_changes_between_members_as_percent_of_their_mean_size": 36.4}}}, {"quantity": "the guest's mean stiffness against being moved alone, as a change in per cent from that of the atom that it replaces", "methods_and_checks": ["Each value is from VASP's force constants in that method, our T-matrix for one defect, and phono3py's Boltzmann equation, with our own sum over the three lowest branches. HSE06 and PBEsol take part of their force constants from r²SCAN, so the three aren't independent. Scattering by free carriers is left out, and for dopants that give them the measured added resistivity is typically four times r²SCAN's. For other impurities r²SCAN's is typically off by a factor of 1.6, either way. Both missed our pass mark of 1.5."], "members": [{"member": "a charge of +2", "note": "It's at 8a (0, 0, 0).", "r²SCAN": 27.0, "HSE06": 21.0, "PBEsol": 30.0}, {"member": "a charge of +1", "note": "It's at 8a (0, 0, 0).", "r²SCAN": 2.0, "HSE06": 4.0, "PBEsol": 4.0}, {"member": "a charge of 0", "note": "It's at 8a (0, 0, 0).", "r²SCAN": -34.0, "HSE06": -29.0, "PBEsol": -40.0}], "agreement": {"margin": 2.0, "all methods": {"on_each_member's_sign": {"agree": 2, "disagree": 0, "too_close_to_tell": 1}, "on_each_pair's_order": {"agree": 3, "disagree": 0}}, "HSE06 against r²SCAN": {"on_each_member's_sign": {"agree": 2, "disagree": 0, "too_close_to_tell": 1}, "on_each_pair's_order": {"agree": 3, "disagree": 0}, "mean_difference": 0.333, "mean_absolute_difference_as_percent_of_the_mean_size": 20.6, "mean_absolute_difference_in_changes_between_members_as_percent_of_their_mean_size": 18.0}, "PBEsol against r²SCAN": {"on_each_member's_sign": {"agree": 2, "disagree": 0, "too_close_to_tell": 1}, "on_each_pair's_order": {"agree": 3, "disagree": 0}, "mean_difference": -0.333, "mean_absolute_difference_as_percent_of_the_mean_size": 17.5, "mean_absolute_difference_in_changes_between_members_as_percent_of_their_mean_size": 14.8}}}]}